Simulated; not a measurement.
{"formula": "Ba2YCu3O7", "space_group": "Pmmm", "property": "sound speeds, the Debye temperature, and rough estimates of the thermal conductivity", "method": {"name": "Christoffel's equation for sound, starting from the crystal as relaxed in r²SCAN+U (U = 3 eV on Cu)", "program": "dft", "run_in": "r²SCAN+U", "by_quantity": ["Debye temperature, longitudinal speed of sound, transverse speed of sound: r²SCAN+U, from the elastic constants"], "in_general": "The elastic constants, from strained cells in the ground state's own method, give the speeds and the Debye temperature. Cahill's model gives the conductivity of a glass, and Slack's formula a rough one for the crystal, with no scattering calculated and the anharmonicity guessed from Poisson's ratio. In our test on 51 measured crystals, with r²SCAN's elastic constants, Slack's was typically off by a factor of 2.6, either way. The ground state's own program gives the stresses. Our own scripts fit the elastic constants to them, and apply the published formulas."}, "structure": {"cell": {"a": 3.831, "b": 3.879, "c": 11.662}, "sites": [["Ba", "2q", 0, 0, 0.316], ["Y", "1a", 0, 0, 0], ["Cu", "1h", 0.5, 0.5, 0.5], ["Cu", "2t", 0.5, 0.5, 0.1446], ["O", "1d", 0.5, 0, 0.5], ["O", "2r", 0, 0.5, 0.1218], ["O", "2s", 0.5, 0, 0.1219], ["O", "2t", 0.5, 0.5, 0.3419]], "relaxed_in": "r²SCAN+U (U = 3 eV on Cu)", "starting_structure": "a measured one from the Crystallography Open Database"}, "values": {"longitudinal_sound_speed_of_a_polycrystal_in_km/s": 5.69, "shear_sound_speed_of_a_polycrystal_in_km/s": 3.17, "Debye_mean_of_the_sound_speeds_in_km/s": 3.48, "highest_sound_speed_in_any_direction_in_km/s": 6.66, "lowest_sound_speed_in_any_direction_in_km/s": 2.61, "acoustic_impedance_of_a_polycrystal_in_MRayl": 36.4, "Debye_temperature_from_the_elastic_constants_in_K": 437, "least_lattice_thermal_conductivity_at_300_K_by_Cahill's_model_in_W/(m_K)": 1.04, "lattice_thermal_conductivity_at_300_K_by_Slack's_formula_in_W/(m_K)": null}, "notes_on_the_results": {"notes": ["Sound, from the elastic constants by the DFT code's r²SCAN+U: in a polycrystal 5.69 km/s lengthwise and 3.17 in shear, from a bulk modulus of 122 GPa, a shear modulus of 64.0 GPa and a density of 6.38 g/cm³. Its acoustic impedance is 36.4 MRayl.", "The three waves' speeds in km/s are 6.06, 3.86 and 2.61 along a; 6.45, 3.86 and 2.92 along b; 5.05, 2.92 and 2.61 along c. Over all directions they range from 2.61 to 6.66.", "Debye temperature: 437 K, from a mean speed of 3.48 km/s, which is over the single crystal's directions and weights the slowest waves most.", "Cahill's model gives 1.04 W/(m K) at 300 K for the conductivity that its lattice would have as a glass, which is roughly the least that it could have.", "In r²SCAN+U it is a metal, whose electrons carry and scatter heat, so Slack's estimate is left out."]}, "run_times": {"this_calculation": ["r²SCAN+U relaxation in a fixed cell for the elastic constants, 7 runs (26 atoms, 605 k-points, spin-polarised): from 5.7 min (5 steps) to 22 min (6 steps) on 16 vCPUs (AMD EPYC), summing to 1.8 h."]}}